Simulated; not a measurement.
{"series": "Binding of Br⁻, to give In(III) with n × bromide, at a net charge of +3 − n", "what_changes": "the number of ligands, n", "about": "These values are gathered from the members' own records, and the series may have further members that aren't given here. A pair of members is compared in the methods that have both. The methods disagree on it if two put it in opposite orders, each by more than any stated margin, and it's otherwise too close to tell if one is within that margin. Signs are counted likewise. A percentage is null where the mean size is within the margin. Agreement between methods doesn't show that they're right.", "quantities": [{"quantity": "log₁₀ K of binding, with 12 outer waters", "methods_and_checks": ["Single points in def2-TZVPD and SMD water, with any CCSD(T) in a local approximation (DLPNO) and near its basis limit, on B3LYP-D4's structures and vibrations of the lowest forms that a learned potential proposed, at 25 °C. Any CCSD(T) has ωB97M-V's outer waters. All methods share their arrangements, which scatter by about 6 kJ/mol a solute, so small differences between members may be chance. Against 553 binding constants that were measured, or follow from measured constants, ωB97M-V's values with 12 outer waters were 2.5 powers of ten off on average (50% of their mean size), with a mean error of +1.8. The other methods' average misses were: PBE0-D3(BJ) 3.3, r²SCAN-D4 2.9, CCSD(T) 2.5 (on 131). Between like-charged cases that differ only in the ion or the ligand, the 2741 changes were off by 67% of their measured mean size, and 92% of the 1754 of a power of ten or more had the right sign. Within one oxidation state, the 2708 changes were off by 67% of their measured mean size, and 92% of the 1736 of a power of ten or more had the right sign. The check of ωB97M-V, whose marks were 2 powers of ten, 50% and 85%, was missed."], "members": [{"member": "n = 1", "note": "[In(H₂O)₆]³⁺ + Br⁻ ⇌ [InBr(H₂O)₅]²⁺ + H₂O.", "ωB97M-V": 2.4, "PBE0-D3(BJ)": 2.5, "r²SCAN-D4": 2.2, "CCSD(T)": 4.3}, {"member": "n = 2", "note": "[InBr(H₂O)₅]²⁺ + Br⁻ ⇌ [InBr₂(H₂O)₄]⁺ + H₂O.", "ωB97M-V": 1.4, "PBE0-D3(BJ)": 2.5, "r²SCAN-D4": 1.4, "CCSD(T)": 2.6}], "agreement": {"margin": 0.5, "all methods": {"on_each_member's_sign": {"agree": 2, "disagree": 0}, "on_each_pair's_order": {"agree": 0, "disagree": 0, "too_close_to_tell": 1}}, "PBE0-D3(BJ) against ωB97M-V": {"on_each_member's_sign": {"agree": 2, "disagree": 0}, "on_each_pair's_order": {"agree": 0, "disagree": 0, "too_close_to_tell": 1}, "mean_difference": 0.6, "mean_absolute_difference_as_percent_of_the_mean_size": 31.6, "mean_absolute_difference_in_changes_between_members_as_percent_of_their_mean_size": 100.0}, "r²SCAN-D4 against ωB97M-V": {"on_each_member's_sign": {"agree": 2, "disagree": 0}, "on_each_pair's_order": {"agree": 1, "disagree": 0}, "mean_difference": -0.1, "mean_absolute_difference_as_percent_of_the_mean_size": 5.3, "mean_absolute_difference_in_changes_between_members_as_percent_of_their_mean_size": 20.0}, "CCSD(T) against ωB97M-V": {"on_each_member's_sign": {"agree": 2, "disagree": 0}, "on_each_pair's_order": {"agree": 1, "disagree": 0}, "mean_difference": 1.55, "mean_absolute_difference_as_percent_of_the_mean_size": 81.6, "mean_absolute_difference_in_changes_between_members_as_percent_of_their_mean_size": 70.0}}}, {"quantity": "log₁₀ K of binding, with no outer waters", "methods_and_checks": ["Single points in def2-TZVPD and SMD water, with any CCSD(T) in a local approximation (DLPNO) and near its basis limit, on B3LYP-D4's structures and vibrations of the lowest forms that a learned potential proposed, at 25 °C. Each species' form was chosen by ωB97M-V, allowing for outer waters, and so needn't be its lowest without them, or in another method. Against 553 binding constants that were measured, or follow from measured constants, ωB97M-V's values with no outer waters were 9.3 powers of ten off on average (185% of their mean size), with a mean error of +9.3. The other methods' average misses were: PBE0-D3(BJ) 10.0, r²SCAN-D4 10.1, LC-ωPBE-D3(BJ) 10.4, CCSD(T) 9.1 (on 188). Between like-charged cases that differ only in the ion or the ligand, the 2741 changes were off by 121% of their measured mean size, and 93% of the 1754 of a power of ten or more had the right sign. Within one oxidation state, the 2708 changes were off by 120% of their measured mean size, and 93% of the 1736 of a power of ten or more had the right sign. The check of ωB97M-V, whose marks were 2 powers of ten, 50% and 85%, was missed."], "members": [{"member": "n = 1", "note": "[In(H₂O)₆]³⁺ + Br⁻ ⇌ [InBr(H₂O)₅]²⁺ + H₂O.", "ωB97M-V": 11.4, "PBE0-D3(BJ)": 12.4, "r²SCAN-D4": 12.1, "LC-ωPBE-D3(BJ)": 11.8, "CCSD(T)": 13.2}, {"member": "n = 2", "note": "[InBr(H₂O)₅]²⁺ + Br⁻ ⇌ [InBr₂(H₂O)₄]⁺ + H₂O.", "ωB97M-V": 10.4, "PBE0-D3(BJ)": 11.3, "r²SCAN-D4": 10.9, "LC-ωPBE-D3(BJ)": 10.8, "CCSD(T)": 11.5}], "agreement": {"margin": 0.5, "all methods": {"on_each_member's_sign": {"agree": 2, "disagree": 0}, "on_each_pair's_order": {"agree": 1, "disagree": 0}}, "PBE0-D3(BJ) against ωB97M-V": {"on_each_member's_sign": {"agree": 2, "disagree": 0}, "on_each_pair's_order": {"agree": 1, "disagree": 0}, "mean_difference": 0.95, "mean_absolute_difference_as_percent_of_the_mean_size": 8.7, "mean_absolute_difference_in_changes_between_members_as_percent_of_their_mean_size": 10.0}, "r²SCAN-D4 against ωB97M-V": {"on_each_member's_sign": {"agree": 2, "disagree": 0}, "on_each_pair's_order": {"agree": 1, "disagree": 0}, "mean_difference": 0.6, "mean_absolute_difference_as_percent_of_the_mean_size": 5.5, "mean_absolute_difference_in_changes_between_members_as_percent_of_their_mean_size": 20.0}, "LC-ωPBE-D3(BJ) against ωB97M-V": {"on_each_member's_sign": {"agree": 2, "disagree": 0}, "on_each_pair's_order": {"agree": 1, "disagree": 0}, "mean_difference": 0.4, "mean_absolute_difference_as_percent_of_the_mean_size": 3.7, "mean_absolute_difference_in_changes_between_members_as_percent_of_their_mean_size": 0.0}, "CCSD(T) against ωB97M-V": {"on_each_member's_sign": {"agree": 2, "disagree": 0}, "on_each_pair's_order": {"agree": 1, "disagree": 0}, "mean_difference": 1.45, "mean_absolute_difference_as_percent_of_the_mean_size": 13.3, "mean_absolute_difference_in_changes_between_members_as_percent_of_their_mean_size": 70.0}}}, {"quantity": "the product's shortest bond from the centre to that ligand, in Å", "methods_and_checks": ["B3LYP-D4 in C-PCM water, with no outer waters. Each species' form was chosen by ωB97M-V, allowing for outer waters, and so needn't be its lowest without them, or in another method."], "members": [{"member": "n = 1", "note": "In [InBr(H₂O)₅]²⁺.", "B3LYP-D4": 2.543}, {"member": "n = 2", "note": "In [InBr₂(H₂O)₄]⁺.", "B3LYP-D4": 2.577}]}]}